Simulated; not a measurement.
{"formula": "Li2MoO4", "space_group": "R-3", "property": "relaxed structure and ground state", "method": {"name": "optB88-vdW", "program": "VASP 6.6.1", "in_general": "The crystal is relaxed with density functional theory in VASP, a plane-wave PAW code, using optB88-vdW, a nonlocal van der Waals functional, with spin. DFT starts from a learned potential's guess (PET-MAD or PET-OMat) where that lies near the starting structure, and from the starting structure too where the guess goes far. A few collinear magnetic orders are tried wherever a moment survives, and the relaxation keeps the starting symmetry unless such an order lowers it. All this is at 0 K, for perfectly ordered crystals, without zero-point energy, spin–orbit coupling or a Hubbard U. VASP gives the energies, forces and stresses, and our own optimiser moves the atoms and the cell, with the stress corrected for the finite cutoff."}, "structure": {"cell": {"a": 14.364, "c": 9.59}, "sites": [["Li", "18f", 0.019, 0.2114, 0.4143], ["Li", "18f", 0.0228, 0.2136, 0.0846], ["Mo", "18f", 0.0189, 0.2144, 0.7495], ["O", "18f", 0.0013, 0.3284, 0.7485], ["O", "18f", 0.0874, 0.2132, 0.595], ["O", "18f", 0.089, 0.2143, 0.9033], ["O", "18f", 0.0979, 0.2093, 0.2499]], "relaxed_in": "optB88-vdW", "starting_structure": "a measured one from the Crystallography Open Database", "before_relaxation": {"space_group": "R-3", "cell": {"a": 14.318, "c": 9.576}, "sites": [["Li", "18f", 0.0194, 0.2117, 0.4139], ["Li", "18f", 0.0242, 0.2136, 0.0851], ["Mo", "18f", 0.0193, 0.2151, 0.7494], ["O", "18f", 0.0019, 0.3283, 0.7487], ["O", "18f", 0.0875, 0.2138, 0.5965], ["O", "18f", 0.0889, 0.2145, 0.9019], ["O", "18f", 0.0996, 0.2098, 0.2502]]}}, "values": {"volume_Å3_per_atom": 13.6, "density_g_per_cm3": 3.03, "formation_energy_eV_per_atom": -2.393, "band_gap_eV": 4.31, "least_direct_gap_eV": 4.35, "magnetic_order": "none"}, "measured": ["Measured at 150 K: a = 14.318 Å and c = 9.576 Å (Yip et al., Dalton Transactions, 2009; COD 7024042). The relaxed volume is 0.8% larger. In the measured cell, the relaxed fractional coordinates put every atom within 0.03 Å of its measured place."], "notes_on_the_results": {"notes": ["Relaxed Li₂MoO₄: space group R-3, 42 atoms in the primitive cell, 13.60 Å³ per atom, 3.03 g/cm³", "Neighbours: Li1 and Li2 have 4 O at 1.94 to 1.99 Å [LiO₄ tetrahedron, angles 101 to 116°]. Mo has 4 O (3 at 1.78 and 1 at 1.79 Å) [MoO₄ tetrahedron]. O1, O2, O3 and O4 have 1 Mo at 1.78 to 1.79 Å and 2 Li at 1.94 to 1.99 Å. The shortest Li–Li distance is 3.16 Å and Li–Mo 3.21 Å.", "Formation energy: −2.393 eV per atom, from bcc Li (space group Im-3m), bcc Mo (space group Im-3m) and O₂ molecules.", "Magnetism: no moments survive from a start with parallel spins.", "Band gap (optB88-vdW): 4.31 eV, indirect, from Γ to a point near the zone-boundary point k = (1, 0, 0). The least direct gap is 4.35 eV, at a point near k = (0.83, −0.82, 0.04). Here k is in the reciprocal axes of the conventional cell."]}, "run_times": {"this_calculation": ["The learned potential PET-MAD, first guess at the structure, which DFT may not use (42 atoms): 11 s on 4 vCPUs (AMD EPYC).", "VASP, optB88-vdW single point, 2 runs (42 atoms): 4.8 min (2×2×2 k-mesh, spin-polarised, light settings) and 14 min (54 k-points) on 32 vCPUs (AMD EPYC).", "The learned potential PET-OMat, finite-difference Hessian to precondition DFT's relaxation (42 atoms): 14 s on 4 vCPUs (AMD EPYC).", "VASP, optB88-vdW relaxation (42 atoms, 2×2×2 k-mesh, 4 steps): 4.3 min on 32 vCPUs (AMD EPYC).", "VASP, optB88-vdW single point with band energies (42 atoms, 3×3×3 k-mesh, bands at 90 k-points): 13 min on 32 vCPUs (Intel Xeon).", "Together these used 19 vCPU-hours."]}}